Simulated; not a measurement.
{"formula": "KBa4Ti5O14F", "space_group": "P4/mmm", "property": "effective masses", "method": {"name": "r²SCAN without spin–orbit coupling or phonons, as the bare bands' conductivity masses, averaged over each edge's carriers at 300 K", "program": "The DFT code and BoltzTraP2 26.3.1"}, "notes": ["A carrier's mass is the harmonic mean over directions.", "The distance to the next band is the least at one k-point, among the states within 0.1 eV of the edge.", "Values are capped at 50 mₑ. A heavier mass is only rough, and the interpolation's noise can make it far too light.", "The calculated cell is nearly 5 copies of a smaller one. That folds the bands, so the next band can be the same one, brought from another wavevector.", "The remaining notes are on the crystal's structure and ground state.", "The gap in r²SCAN is typically 20 to 30% too narrow, by our tests."], "caution": "Some of these results are doubtful; see the notes after them.", "values": {"electron_mass_mₑ": 0.88, "electron_masses_by_direction_mₑ": {"in the ab plane": 0.62, "along c": 5.3}, "electron_density_of_states_mass_mₑ": 1.5, "effective_density_of_conduction_states_at_300_K_per_cm3": 4.7e+19, "distance_to_the_next_conduction_band_eV": 0.0, "hole_mass_mₑ": 1.7, "hole_masses_by_direction_mₑ": {"in the ab plane": 1.1, "along c": "over 50"}, "hole_density_of_states_mass_mₑ": 2.4, "effective_density_of_valence_states_at_300_K_per_cm3": 9.3e+19, "distance_to_the_next_valence_band_eV": 0.01}, "structure": {"cell": {"a": 3.968, "c": 20.101}, "sites": [["K", "1a", 0, 0, 0], ["Ba", "2g", 0, 0, 0.1983], ["Ba", "2g", 0, 0, 0.3999], ["Ti", "1d", 0.5, 0.5, 0.5], ["Ti", "2h", 0.5, 0.5, 0.1044], ["Ti", "2h", 0.5, 0.5, 0.301], ["O", "2e", 0, 0.5, 0.5], ["O", "2h", 0.5, 0.5, 0.2003], ["O", "2h", 0.5, 0.5, 0.4001], ["O", "4i", 0, 0.5, 0.1016], ["O", "4i", 0, 0.5, 0.3006], ["F", "1c", 0.5, 0.5, 0]], "relaxed_in": "r²SCAN", "starting_structure": "a calculated one from the Materials Project"}, "ground_state": {"method": "r²SCAN", "program": "dft", "energy_above_hull_meV_per_atom": 27, "magnetic_order": "none"}, "notes_on_the_results": {"notes": ["Holes: 1.13 mₑ in the ab plane and over 44000 along c, with a harmonic mean of 1.69. Their density-of-states mass, with all bands and valleys, is 2.40 mₑ. At the edge's own wavevector, the next band lies 0.01 eV lower. Among the states within 0.1 eV of the edge, that vertical distance is no smaller.", "The gap of these bands, 1.50 eV, is well under HSE06's with spin–orbit coupling, 2.56, so their edges may be other states than the real ones, or have other shapes."], "on_the_method": {"known_error": "These bands' gap is far from HSE06's, which our tests don't cover, and a light band's mass can then be off by a factor of two or more."}}, "run_times": {"this_property": ["r²SCAN single point with band energies, 6 runs (25 atoms, 32 k-points): from 13 s (bands at 30 k-points) to 45 s (bands at 320 k-points) on 16 vCPUs (Intel Xeon), summing to 2.6 min.", "r²SCAN single point with band energies (25 atoms, 32 k-points, bands at 2 k-points): 18 s on 4 vCPUs (Intel Xeon).", "BoltzTraP2, band interpolation and Boltzmann transport (25 atoms, 11 bands, 465 irreducible k-points): 16 s on 4 vCPUs (AMD EPYC).", "Together these used 44 vCPU-minutes."]}}